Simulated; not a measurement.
{"formula": "Ge2TeSe", "space_group": "R-3m", "property": "surface energy and band edges", "of": {"face": "(1 0 -1 1)", "terminations": ["Te, with Ge at 0.86 Å beneath it as cut", "Ge, with Se at 0.89 Å beneath it as cut"]}, "method": {"name": "r²SCAN on a slab", "program": "dft"}, "notes": ["The cut breaks 10.8 Ge–Te (2.96 Å) and 7.2 Ge–Se (2.84 Å) bonds per nm², for the two new faces together.", "The slab's two sides differ, so its energy and stress are their means, and any pair of numbers is in the order of the terminations.", "The slab is bare and stoichiometric. A learned potential (PET-OMat) chose its cut.", "The values leave out spin–orbit coupling.", "The remaining notes are on the crystal's structure and ground state.", "The ground state's two gaps alone don't show whether spin–orbit coupling has inverted the bands.", "With spin–orbit coupling a gap in r²SCAN is usually too narrow, unless the bands are inverted, so it needn't be nearer the real one than the gap without."], "caution": "Some of these results are doubtful; see the notes after them.", "structure": {"cell": {"a": 4.108, "c": 20.02}, "sites": [["Ge", "6c", 0, 0, 0.2447], ["Te", "3a", 0, 0, 0], ["Se", "3b", 0, 0, 0.5]], "relaxed_in": "r²SCAN", "starting_structure": "a calculated one from the Materials Project", "slab": {"atoms": 24, "thickness_A": 21.0, "surface_cell": {"a": 4.11, "b": 7.08, "gamma": 106.9}}}, "values": {"mean_surface_energy_J_per_m2": null, "ionisation_energy_eV": null, "electron_affinity_eV": null}, "ground_state": {"method": "r²SCAN", "program": "dft", "energy_above_hull_meV_per_atom": 97, "magnetic_order": "none"}, "notes_on_the_results": {"notes": ["As cut, the slab seems to have an electric field inside, from a polar cut or from charge that passes between its sides, and it wasn't relaxed. Another termination of this face needn't have one. Such a field tilts a slab's levels, and makes its energy depend on its thickness. So its figures are unreliable, and none is given as a value.", "The remaining notes are on the crystal's structure and ground state.", "In r²SCAN, a gap as narrow as this crystal's is often half the real one, or less."], "on_the_method": {"known_error": "None applies, since it gives no value."}}, "run_times": {"this_property": ["The learned potential PET-OMat, first guess at the structure, which DFT may not use (4 atoms): 9 s on 4 vCPUs (Intel Xeon).", "The learned potential PET-OMat, screening and relaxations of candidate slabs, 3 runs (at most 128 atoms): from 34 s (1 face) to 2.1 min (13 faces) on 16 vCPUs (AMD EPYC), summing to 3.3 min.", "r²SCAN relaxation in a fixed cell, 8 runs (cell with vacuum): from 12 s (20 atoms, 18 k-points, 6 steps) to 2.3 min (48 atoms, 12 k-points, 9 steps) on 16 vCPUs (AMD EPYC), summing to 6.5 min.", "r²SCAN single point, 11 runs: from 10 s (4 atoms, 336 k-points) to 51 s (4 atoms, 2,128 k-points) on 4 vCPUs (AMD EPYC), summing to 3.8 min.", "r²SCAN single point, 10 runs (cell with vacuum): from 15 s (24 atoms, 28 k-points) to 70 s (24 atoms, 112 k-points) on 16 vCPUs (AMD EPYC), summing to 5.8 min.", "r²SCAN single point with band energies, 4 runs (cell with vacuum): from 21 s (28 atoms, 28 k-points, bands at 26 k-points) to 1.9 min (48 atoms, 16 k-points, bands at 20 k-points) on 16 vCPUs (AMD EPYC), summing to 4.2 min.", "r²SCAN single point with band energies (4 atoms, 196 k-points, bands at 1 k-point): 3 s on 4 vCPUs (AMD EPYC).", "HSE06 single point with band energies, 2 runs (4 atoms, 196 k-points, bands at 5 k-points): 15 s each on 16 vCPUs (AMD EPYC).", "HSE06 single point, 3 runs (cell with vacuum): from 2.9 min (20 atoms, 8 k-points) to 2.1 h (32 atoms, 8 k-points) on 16 vCPUs (AMD EPYC), summing to 2.2 h.", "Together these used 41 vCPU-hours.", "These runs were for 5 cuts of its faces together."]}}